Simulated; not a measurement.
{"formula": "Ba2CoWO6", "space_group": "Fm-3m", "property": "permittivity and refractive index", "units": {}, "notes": ["The starting structure is a measured one from the Crystallography Open Database, with 10 atoms in the primitive cell.", "The ground states with a U are in r²SCAN+U (U = 2.3 eV on Co and 3 eV on W) and PBE+U (U = 3.32 eV on Co and 6.2 eV on W).", "Each ground state has the lowest of a few collinear magnetic orders, which needn't be the real crystal's.", "A method without structure_from relaxed the crystal itself. Its time sums all of its runs on this crystal, with any search of magnetic orders. A method with structure_from starts from that ground state, whose runs its time leaves out, and so does one with relaxed_again_from, which then relaxes the crystal by its own method. Runs on elements and free atoms, which many crystals share, are mostly left out too. Machines differ, so like runs' times can differ severalfold. K-points are counted before symmetry."], "calculated": {"GGAs": [{"method": "revPBE", "program": "our DFT code", "structure_from": "revPBE", "calculation": "the dielectric response", "magnetic_order_of_its_ground_state": "antiferromagnetic", "qualified_as": {"refractive index": "of the electrons alone, at long wavelengths", "birefringence": "of the electrons alone, at long wavelengths; in size"}, "caution": "Some of these results are doubtful; see the notes after them.", "values": {"static permittivity": 35.8, "electronic permittivity": 6.83, "refractive index": 2.61, "birefringence": 0.0}, "vCPU_hours": 7.2, "longest_run": "Our DFT code, revPBE DFPT Γ-point phonons, permittivity and Born charges with their ground state (20 atoms, 196 k-points, 256-point k-mesh for the field's response in a reduced basis, spin-polarised): 13 min on 32 vCPUs (Intel Xeon)", "notes_on_the_results": {"notes": ["In revPBE, whose gaps are usually too narrow, the least direct gap is only 0.59 eV, so the index and the figures that follow from it may be too large."]}}, {"method": "RPBE", "program": "our DFT code", "structure_from": "RPBE", "calculation": "the dielectric response", "magnetic_order_of_its_ground_state": "antiferromagnetic", "qualified_as": {"refractive index": "of the electrons alone, at long wavelengths", "birefringence": "of the electrons alone, at long wavelengths; in size"}, "caution": "Some of these results are doubtful; see the notes after them.", "values": {"static permittivity": 38.4, "electronic permittivity": 6.61, "refractive index": 2.57, "birefringence": 0.0}, "vCPU_hours": 8.1, "longest_run": "Our DFT code, RPBE DFPT Γ-point phonons, permittivity and Born charges with their ground state (20 atoms, 196 k-points, 256-point k-mesh for the field's response in a reduced basis, spin-polarised): 15 min on 32 vCPUs (Intel Xeon)", "notes_on_the_results": {"notes": ["In RPBE, whose gaps are usually too narrow, the least direct gap is only 0.63 eV, so the index and the figures that follow from it may be too large."]}}], "meta-GGAs": [{"method": "r²SCAN+D3, with HSE06's ε∞", "program": "our DFT code", "structure_from": "r²SCAN+D3", "calculation": "the dielectric response", "magnetic_order_of_its_ground_state": "ferromagnetic", "values": {"static permittivity": 21.7}, "vCPU_hours": 3.8, "longest_run": "Our DFT code, r²SCAN+D3 finite-difference Γ-point phonons with their ground state (10 atoms, 6×6×6 k-mesh, spin-polarised): 2.9 min on 16 vCPUs (Intel Xeon)", "time_is_shared_with": ["HSE06"]}, {"method": "r²SCAN, with PBEsol+U's ε∞", "program": "our DFT code", "structure_from": "r²SCAN", "calculation": "the dielectric response", "magnetic_order_of_its_ground_state": "ferromagnetic", "values": {"static permittivity": 23.5}, "vCPU_hours": 3.9, "longest_run": "Our DFT code, PBEsol+U DFPT Γ-point phonons, permittivity and Born charges with their ground state (10 atoms, 5×5×5 k-mesh, 6×6×6 k-mesh for the field's response in a reduced basis, spin-polarised): 1.8 min on 16 vCPUs (AMD EPYC)", "time_is_shared_with": ["PBEsol+U"]}], "functionals with a Hubbard U": [{"method": "PBE+U", "program": "our DFT code", "structure_from": "PBE+U", "calculation": "the dielectric response", "magnetic_order_of_its_ground_state": "antiferromagnetic", "qualified_as": {"refractive index": "of the electrons alone, at long wavelengths", "birefringence": "of the electrons alone, at long wavelengths; in size"}, "values": {"static permittivity": 28.1, "electronic permittivity": 5.07, "refractive index": 2.25, "birefringence": 0.0}, "vCPU_hours": 5.9, "longest_run": "Our DFT code, PBE+U DFPT Γ-point phonons, permittivity and Born charges with their ground state (20 atoms, 64 k-points, 64-point k-mesh for the field's response in a reduced basis, spin-polarised): 22 min on 16 vCPUs (AMD EPYC)"}, {"method": "PBEsol+U", "program": "our DFT code", "relaxed_again_from": "r²SCAN+U", "calculation": "the dielectric response", "magnetic_order_of_its_ground_state": "antiferromagnetic", "qualified_as": {"static permittivity": "on the crystal relaxed again in that, with a U of 3.32 eV on Co and 6.2 eV on W", "electronic permittivity": "on the crystal relaxed again in that, with a U of 3.32 eV on Co and 6.2 eV on W", "refractive index": "of the electrons alone, at long wavelengths, on the crystal relaxed again in that, with a U of 3.32 eV on Co and 6.2 eV on W", "birefringence": "of the electrons alone, at long wavelengths, on the crystal relaxed again in that, with a U of 3.32 eV on Co and 6.2 eV on W; in size"}, "values": {"static permittivity": 23.8, "electronic permittivity": 5.3, "refractive index": 2.3, "birefringence": 0.0}, "vCPU_hours": 12, "longest_run": "Our DFT code, PBEsol+U DFPT Γ-point phonons, permittivity and Born charges with their ground state (20 atoms, 64 k-points, 64-point k-mesh for the field's response in a reduced basis, spin-polarised): 39 min on 16 vCPUs (Intel Xeon)"}, {"method": "PBEsol+U", "program": "VASP 6.6.1", "relaxed_again_from": "r²SCAN+U", "calculation": "the dielectric response", "magnetic_order_of_its_ground_state": "antiferromagnetic", "qualified_as": {"static permittivity": "on the crystal relaxed again in that", "electronic permittivity": "on the crystal relaxed again in that", "refractive index": "of the electrons alone, at long wavelengths, on the crystal relaxed again in that", "birefringence": "of the electrons alone, at long wavelengths, on the crystal relaxed again in that; in size"}, "notes": ["VASP calculated the response to a field by perturbation theory, and the vibrations at Γ from displacements in PBEsol+U, for the crystal as our DFT code relaxed it, in its magnetic order and averaged over that order's domains."], "values": {"static permittivity": 20.6, "electronic permittivity": 5.18, "refractive index": 2.28, "birefringence": 0.0}}, {"method": "PBEsol+U", "program": "our DFT code", "structure_from": "r²SCAN", "calculation": "the dielectric response", "magnetic_order_of_its_ground_state": "ferromagnetic", "qualified_as": {"electronic permittivity": "on the structure from r²SCAN", "refractive index": "on the structure from r²SCAN, of the electrons alone, at long wavelengths", "birefringence": "on the structure from r²SCAN, of the electrons alone, at long wavelengths; in size"}, "values": {"electronic permittivity": 5.22, "refractive index": 2.29, "birefringence": 0.0}, "vCPU_hours": 3.9, "longest_run": "Our DFT code, PBEsol+U DFPT Γ-point phonons, permittivity and Born charges with their ground state (10 atoms, 5×5×5 k-mesh, 6×6×6 k-mesh for the field's response in a reduced basis, spin-polarised): 1.8 min on 16 vCPUs (AMD EPYC)", "time_is_shared_with": ["r²SCAN, with PBEsol+U's ε∞"]}, {"method": "r²SCAN+U, with HSE06's ε∞", "program": "our DFT code", "structure_from": "r²SCAN+U", "calculation": "the dielectric response", "magnetic_order_of_its_ground_state": "antiferromagnetic", "values": {"static permittivity": 21.9}, "vCPU_hours": 23, "longest_run": "Our DFT code, r²SCAN+U finite-difference Γ-point phonons with their ground state (20 atoms, 64 k-points, spin-polarised): 40 min on 16 vCPUs (Intel Xeon)", "time_is_shared_with": ["HSE06"]}], "hybrid functionals": [{"method": "HSE06", "program": "our DFT code", "structure_from": "r²SCAN+U", "calculation": "the dielectric response", "magnetic_order_of_its_ground_state": "antiferromagnetic", "qualified_as": {"electronic permittivity": "on the structure from r²SCAN+U", "refractive index": "on the structure from r²SCAN+U, of the electrons alone, at long wavelengths", "birefringence": "on the structure from r²SCAN+U, of the electrons alone, at long wavelengths; in size"}, "values": {"electronic permittivity": 4.49, "refractive index": 2.12, "birefringence": 0.0}, "vCPU_hours": 4.0, "longest_run": "Our DFT code, HSE06 DFPT permittivity and Born charges with their ground state (20 atoms, 18 k-points, spin-polarised): 6.5 min on 32 vCPUs (Intel Xeon)", "time_is_shared_with": ["r²SCAN+U, with HSE06's ε∞"]}, {"method": "HSE06", "program": "our DFT code", "structure_from": "r²SCAN+D3", "calculation": "the dielectric response", "magnetic_order_of_its_ground_state": "ferromagnetic", "qualified_as": {"electronic permittivity": "on the structure from r²SCAN+D3", "refractive index": "on the structure from r²SCAN+D3, of the electrons alone, at long wavelengths", "birefringence": "on the structure from r²SCAN+D3, of the electrons alone, at long wavelengths; in size"}, "values": {"electronic permittivity": 4.57, "refractive index": 2.14, "birefringence": 0.0}, "vCPU_hours": 1.1, "longest_run": "Our DFT code, HSE06 DFPT permittivity and Born charges with their ground state (10 atoms, 4×4×4 k-mesh, spin-polarised): 99 s on 32 vCPUs (AMD EPYC)", "time_is_shared_with": ["r²SCAN+D3, with HSE06's ε∞"]}, {"method": "HSEsol", "program": "our DFT code", "structure_from": "HSEsol", "calculation": "the dielectric response", "magnetic_order_of_its_ground_state": "ferromagnetic, undecided", "qualified_as": {"refractive index": "of the electrons alone, at long wavelengths", "birefringence": "of the electrons alone, at long wavelengths; in size"}, "values": {"static permittivity": 21.6, "electronic permittivity": 4.63, "refractive index": 2.15, "birefringence": 0.0}, "vCPU_hours": 3.6, "longest_run": "Our DFT code, HSEsol DFPT Γ-point phonons with their ground state (10 atoms, 3×3×3 k-mesh, spin-polarised): 6.3 min on 16 vCPUs (AMD EPYC)"}]}, "without_a_value": [{"methods": ["the dielectric response, on HSE06 in our DFT code", "the dielectric response, on HSE06+D3 in our DFT code", "the dielectric response, on PBE0 in our DFT code", "the dielectric response, on B3LYP in our DFT code"], "why": "It ran, and gave no value of this that we count. Its report says: Permittivity: no result. Its electrons found their state only from a start with a U, so the response's own runs could settle in another."}, {"methods": ["the dielectric response, on r²SCANh in our DFT code"], "why": "It ran, and gave no value of this that we count. Its report says: A magnet's response isn't set up here in r²SCANh."}, {"methods": ["the dielectric response, on r²SCAN0 in our DFT code"], "why": "It ran, and gave no value of this that we count. Its report says: A magnet's response isn't set up here in r²SCAN0, and r²SCAN gave no gap of 0.3 eV or more."}, {"methods": ["the dielectric response, on LDA in our DFT code"], "why": "Our set-up doesn't run it: A permittivity needs an insulator, and this crystal has no gap, or almost none. That goes by its ground state in LDA, and not by the real crystal."}, {"methods": ["the dielectric response, on PBEsol in our DFT code"], "why": "Our set-up doesn't run it: A permittivity needs an insulator, and this crystal has no gap, or almost none. That goes by its ground state in PBEsol, and not by the real crystal."}, {"methods": ["the dielectric response, on BLYP in our DFT code"], "why": "It ran, and gave no value of this that we count. Its report says: Permittivity: no result. This run in BLYP, on its own k-mesh, didn't regain the gap that the ground state's run has."}, {"methods": ["the dielectric response, on revPBE+D3 in our DFT code"], "why": "It ran, and gave no value of this that we count. Its report says: Permittivity: no result. This run in revPBE+D3, on its own k-mesh, didn't regain the gap that the ground state's run has."}, {"methods": ["the dielectric response, on r²SCAN+rVV10 in our DFT code", "the dielectric response, on r²SCAN+D4 in our DFT code"], "why": "It ran, and gave no value of this that we count. Its report says: Permittivity: no result. With an atom moved, the Berry phase couldn't be found, as happens where a gap nearly closes."}, {"methods": ["the dielectric response, on PBE in our DFT code"], "why": "It ran, and gave no value of this that we count. Its report says: This tool's values are printed only as calculated, and are too unsure to count as results. In PBE the gap is only 0.10 eV, which is under the limit that we set for relying on the response to a field."}, {"methods": ["the dielectric response, on PBE+D3 in our DFT code"], "why": "Our set-up doesn't run it: A permittivity needs an insulator, and this crystal has no gap, or almost none. That goes by its ground state in PBE+D3, and not by the real crystal."}]}